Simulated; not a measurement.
{"formula": "LiFe2OF5", "space_group": "Pc", "property": "band gap", "method": {"name": "HSE06, without phonons or spin–orbit coupling", "program": "dft", "known_error": "In our tests on 44 magnetic insulators of 3d metals, HSE06 missed the measured gap, mostly an edge of absorption, by 0.7 eV on average, and was usually too wide."}, "notes": ["The least direct gap is taken within one spin.", "HSE06's band edges were sought on its k-mesh, at points where the ground state's bands lie at or near their edges, and where its own levels pointed to a narrower gap. So a place that symmetry doesn't fix is usually taken from those bands, and is only rough.", "Excitations within a partly filled d shell can absorb light far below this gap.", "Coordinates of k are in the reciprocal axes of the conventional cell.", "The remaining notes are on the crystal's structure and ground state.", "r²SCAN+U can choose the wrong magnetic order, or give one to a crystal that really has none."], "structure": {"cell": {"a": 4.654, "b": 4.655, "c": 10.182, "beta": 116.93}, "sites": [["Li", "2a", 0, 0.2477, 0], ["Fe", "2a", 0.2977, 0.2777, 0.3352], ["Fe", "2a", 0.6854, 0.2596, 0.682], ["O", "2a", 0.0188, 0.445, 0.8285], ["F", "2a", 0.3092, 0.0629, 0.506], ["F", "2a", 0.3612, 0.4528, 0.1714], ["F", "2a", 0.6039, 0.0341, 0.826], ["F", "2a", 0.6872, 0.4417, 0.5035], ["F", "2a", 0.96, 0.0551, 0.1702]], "relaxed_in": "r²SCAN+U (U = 2.5 eV on Fe)", "starting_structure": "a calculated one from the Materials Project"}, "values": {"band_gap_eV": 4.27, "gap_type": "between opposite spins", "valence_top_at": "zone-boundary point k = (0.5, 0, 0)", "conduction_bottom_at": "Γ", "least_direct_gap_eV": 4.39, "least_direct_gap_at": "near k = (0.37, 0.39, −0.5)", "sizes_of_the_largest_moments_within_atomic_spheres_μB": {"Fe": 3.9}}, "ground_state": {"method": "r²SCAN+U", "program": "dft", "energy_above_hull_meV_per_atom": 29, "band_gap_eV": 3.12, "magnetic_order": "ferrimagnetic"}, "notes_on_the_results": {"notes": ["The valence top is in the spin of the positive moments, and the conduction bottom in the other.", "The remaining notes are on the crystal's structure and ground state.", "Its opposed Fe moments are equal, as in an antiferromagnet, and it counts as ferrimagnetic only because no symmetry relates their sites."]}, "run_times": {"this_property": ["HSE06 single point with band energies (18 atoms, 24 k-points, bands at 6 k-points, spin-polarised): 51 s on 16 vCPUs (Intel Xeon)."]}}